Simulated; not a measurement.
{"formula": "Cs2Ba3(P2O7)2", "space_group": "P2_12_12_1", "property": "relaxed structure and ground state", "method": {"name": "PBE+D3", "program": "dft", "in_general": "The crystal is relaxed with density functional theory in a plane-wave PAW code, using PBE+D3, with spin. That is PBE, a GGA functional, with the D3(BJ) correction for dispersion forces. DFT starts from a learned potential's guess (PET-MAD or PET-OMat) where that lies near the starting structure, and from the starting structure too where the guess goes far. A few collinear magnetic orders are tried wherever a moment survives, and the relaxation keeps the starting symmetry unless such an order lowers it. All this is at 0 K, for perfectly ordered crystals, without zero-point energy, spin–orbit coupling or a Hubbard U."}, "structure": {"cell": {"a": 9.011, "b": 9.67, "c": 18.809}, "sites": [["Cs", "4a", 0.084, 0.1938, 0.1265], ["Cs", "4a", 0.2311, 0.6653, 0.8278], ["Ba", "4a", 0.0626, 0.0323, 0.5075], ["Ba", "4a", 0.0859, 0.1476, 0.8854], ["Ba", "4a", 0.2527, 0.6679, 0.1632], ["P", "4a", 0.0221, 0.8719, 0.0111], ["P", "4a", 0.1049, 0.9562, 0.7144], ["P", "4a", 0.1174, 0.9547, 0.2952], ["P", "4a", 0.2144, 0.5895, 0.4939], ["O", "4a", 0.0044, 0.4836, 0.7241], ["O", "4a", 0.0293, 0.305, 0.5587], ["O", "4a", 0.0397, 0.4868, 0.2297], ["O", "4a", 0.0495, 0.7637, 0.069], ["O", "4a", 0.0871, 0.813, 0.6817], ["O", "4a", 0.1122, 0.0734, 0.6595], ["O", "4a", 0.1137, 0.715, 0.5048], ["O", "4a", 0.1172, 0.4635, 0.4571], ["O", "4a", 0.1464, 0.992, 0.3736], ["O", "4a", 0.1475, 0.9772, 0.0011], ["O", "4a", 0.1657, 0.3899, 0.9369], ["O", "4a", 0.1749, 0.8078, 0.2799], ["O", "4a", 0.2207, 0.4666, 0.0635], ["O", "4a", 0.2266, 0.0594, 0.2497]], "relaxed_in": "PBE+D3", "starting_structure": "a measured one from the Crystallography Open Database", "before_relaxation": {"space_group": "P2_12_12_1", "cell": {"a": 9.017, "b": 9.606, "c": 18.689}, "sites": [["Cs", "4a", 0.0827, 0.1917, 0.1283], ["Cs", "4a", 0.2325, 0.6683, 0.8304], ["Ba", "4a", 0.0671, 0.0263, 0.5092], ["Ba", "4a", 0.0837, 0.147, 0.8845], ["Ba", "4a", 0.2485, 0.6662, 0.163], ["P", "4a", 0.0193, 0.8733, 0.0101], ["P", "4a", 0.1033, 0.9589, 0.7141], ["P", "4a", 0.1192, 0.9559, 0.2944], ["P", "4a", 0.2122, 0.5924, 0.4945], ["O", "4a", 0.0076, 0.4829, 0.7265], ["O", "4a", 0.0327, 0.3072, 0.5587], ["O", "4a", 0.0329, 0.4915, 0.2318], ["O", "4a", 0.0467, 0.7639, 0.0676], ["O", "4a", 0.0872, 0.817, 0.68], ["O", "4a", 0.1141, 0.0754, 0.6603], ["O", "4a", 0.1149, 0.7193, 0.5041], ["O", "4a", 0.1158, 0.4661, 0.4591], ["O", "4a", 0.1437, 0.9924, 0.3729], ["O", "4a", 0.1456, 0.9754, 0.0007], ["O", "4a", 0.1679, 0.3882, 0.9384], ["O", "4a", 0.1747, 0.8087, 0.2803], ["O", "4a", 0.225, 0.4612, 0.0643], ["O", "4a", 0.2344, 0.0559, 0.2519]]}}, "values": {"volume_Å3_per_atom": 17.82, "density_g_per_cm3": 4.16, "formation_energy_eV_per_atom": -2.683, "band_gap_eV": 4.95, "least_direct_gap_eV": 4.95, "magnetic_order": "none"}, "measured": ["The calculation began from the structure of COD 7037898 (Li et al., Dalton Transactions, 2016, doi:10.1039/c5dt05026j)."], "notes_on_the_results": {"notes": ["Relaxed Cs₂Ba₃(P₂O₇)₂: space group P2_12_12_1, 92 atoms in the primitive cell, 17.82 Å³ per atom, 4.16 g/cm³", "Neighbours: Cs1 has 11 O at 2.95 to 3.67 Å and 5 P at 3.44 to 3.84 Å [1 more O at 3.82 Å]. Cs2 has 10 O at 3.06 to 3.60 Å [1 more O at 3.86 Å]. Ba1 has 8 O at 2.62 to 3.10 Å. Ba2 and Ba3 have 7 O at 2.57 to 2.96 Å [more O from 3.60 Å]. P1, P2 and P4 have 4 O at 1.52 to 1.66 Å. P3 has 4 O (1 at 1.52, 2 at 1.54 and 1 at 1.65 Å) and 1 Cs at 3.44 Å. O1, O2, O4, O6, O10 and O11 have 1 P at 1.53 to 1.54 Å, 2 Ba at 2.62 to 2.92 Å and 1 Cs at 3.21 to 3.53 Å. O3 has 1 P at 1.52 Å, 1 Ba at 2.88 Å and 3 Cs (1 at 3.14, 1 at 3.46 and 1 at 3.54 Å). O5 has 1 P at 1.52 Å, 1 Ba at 2.57 Å and 2 Cs at 3.14 and 3.36 Å. O7 has 1 P at 1.53 Å, 2 Ba at 2.82 and 3.10 Å and 2 Cs at 3.05 and 3.67 Å. O8 and O14 have 2 P at 1.65 to 1.66 Å (130 to 134° apart) and 2 Cs at 2.95 to 3.27 Å. O9 has 1 P at 1.54 Å, 2 Ba at 2.66 and 2.77 Å and 2 Cs at 3.55 and 3.60 Å. O12 and O13 have 1 P at 1.53 to 1.54 Å, 2 Ba at 2.67 to 2.96 Å and 1 Cs at 3.12 to 3.14 Å. The shortest Ba–P distance is 3.32 Å.", "Formation energy: −2.683 eV per atom, from bcc Cs (space group Im-3m), bcc Ba (space group Im-3m), black P (space group Cmce; measured enthalpies usually start from red P or else from white P, which lies higher) and O₂ molecules.", "Magnetism: no moments survive from a start with parallel spins.", "Band gap (PBE+D3): 4.95 eV, direct, at Γ."]}, "run_times": {"this_calculation": ["The learned potential PET-MAD, first guess at the structure, which DFT may not use (92 atoms): 31 s on 4 vCPUs (AMD EPYC).", "PBE+D3 single point, 2 runs (92 atoms): 47 s (8 k-points, spin-polarised) and 70 s (24 k-points) on 16 vCPUs (Intel Xeon).", "PBE+D3 relaxation (92 atoms, 8 k-points, 8 steps): 61 s on 16 vCPUs (Intel Xeon).", "PBE+D3 single point with band energies, 2 runs (92 atoms, 8 k-points): 71 s (bands at 4 k-points) and 80 s (bands at 28 k-points) on 16 vCPUs (Intel Xeon).", "s-dftd3, D3 dispersion energies at several volumes (92 atoms): 1 s on 4 vCPUs (AMD EPYC).", "Together these used 90 vCPU-minutes."]}}